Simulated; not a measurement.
{"formula": "Sr2FeO3Br", "space_group": "P4/nmm", "property": "refractive index and optical absorption", "method": {"name": "r²SCAN+U+rVV10 by independent particles, moved to HSE06's gap, without excitons, local fields, phonons or spin–orbit coupling", "program": "dft", "known_error": "We have no test on magnets, and in our tests on 54 other crystals with direct gaps over 1.2 eV, it missed the refractive index measured below the gap by 3% on average."}, "notes": ["In a magnet one shift for all transitions is crude, and those within an ion's own shell, which colour many such crystals, are missing. Local fields would lower the index and the absorption most for light polarised perpendicular to its layers. In our tests on four layered semiconductors, that index less the one within the layers was 0.2 to 0.6 too high, so a large birefringence may be half the real one, and a small one many times too small or of the wrong sign.", "The onsets share the error of HSE06's gap. In our tests on 44 magnetic insulators of 3d metals, HSE06 missed the measured gap, mostly an edge of absorption, by 0.7 eV on average, and was usually too wide.", "The remaining notes are on the crystal's structure and ground state.", "In our tests on oxides, the gap in r²SCAN with a U missed measured ones by 0.5 eV on average, and was about as often too wide as too narrow.", "r²SCAN+U+rVV10 can choose the wrong magnetic order, or give one to a crystal that really has none."], "caution": "Some of these results are doubtful; see the notes after them.", "values": {"refractive_index_at_long_wavelengths": 1.97, "electronic_permittivity": 3.87, "refractive_index_at_589_nm": 2.02, "refractive_index_at_589_nm_by_polarisation": {"across c": 2.03, "along c": 2.0}, "birefringence_at_long_wavelengths": 0.027, "birefringence_at_589_nm": 0.038, "abbe_number": 24, "onset_of_direct_absorption_at_1_per_μm_eV": 4.03, "onset_above_band_gap_eV": 0.13, "onset_of_direct_absorption_at_10_per_μm_eV": 4.2, "direct_absorption_at_589_nm_per_μm": 0, "efficiency_of_an_ideal_solar_cell_0.5_μm_thick_by_direct_absorption_percent": 0.0}, "structure": {"origin_choice": 2, "cell": {"a": 3.929, "c": 15.15}, "sites": [["Sr", "2c", 0.25, 0.25, 0.0905], ["Sr", "2c", 0.25, 0.25, 0.3234], ["Fe", "2c", 0.25, 0.25, 0.8048], ["O", "2c", 0.25, 0.25, 0.9299], ["O", "4f", 0.75, 0.25, 0.2168], ["Br", "2c", 0.25, 0.25, 0.5848]], "relaxed_in": "r²SCAN+U+rVV10 (U = 2.5 eV on Fe)", "starting_structure": "a measured one from the Crystallography Open Database"}, "ground_state": {"method": "r²SCAN+U+rVV10", "program": "dft", "energy_above_hull_meV_per_atom": 0, "magnetic_order": "antiferromagnetic"}, "notes_on_the_results": {"notes": ["Every transition is moved up by 1.05 eV, which makes the least direct gap 3.94 eV, as in HSE06. The band gap in HSE06 is 3.90 eV, and without phonons nothing is absorbed between the two.", "The transition across r²SCAN+U+rVV10's least direct gap is forbidden or nearly so: its Kane energy 2|p|²/m is under 0.01 eV. The first transition at that point whose mean Kane energy is 1 eV or more lies 1.33 eV higher.", "Some polarisation reaches 1 per μm at 4.00 eV, and at 4.49 eV all of them do, a spread of 0.49 eV. By axis, it is first reached at 4.01 eV across c and 4.49 eV along c.", "Up to 11 eV, the mean ε₂, smoothed, has peaks of 1.9 at 4.4 eV, 3.5 at 5.4 eV, 4.5 at 8.5 eV and 5.3 at 10.1 eV.", "The order of its spins splits polarisations that the given structure makes alike, so the spread of the onsets is unsure, and the birefringence may owe something to that order."]}, "run_times": {"this_property": ["HSE06 single point with band energies (28 atoms, 16 k-points, bands at 4 k-points, spin-polarised): 49 s on 16 vCPUs (AMD EPYC).", "r²SCAN+U+rVV10 single point with independent-particle optics, 2 runs (28 atoms, 100 k-points, spin-polarised): 46 s (1 k-point for the optics, 107 empty bands) and 23 min (155 empty bands) on 16 vCPUs (AMD EPYC).", "Together these used 6.6 vCPU-hours."]}}